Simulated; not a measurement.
{"formula": "Sc6HfZr5", "space_group": "C2/m", "property": "optical response and colour of a metal", "method": {"name": "r²SCAN", "program": "dft", "known_error": "In our tests on 21 metals, its reflectance near 633 nm missed the measured one by 4 percentage points in the median, but by 19 to 28 in copper, TiN and AuAl₂, and in an earlier test by 38 in VN."}, "notes": ["The spectrum is that of independent particles, without local fields or spin–orbit coupling. The free electrons' damping isn't calculated, but taken as 0.1 eV. The transitions between bands are smeared by 0.1 eV, and their lifetimes, which would smooth peaks and dips, are left out.", "A reflectance is a flat surface's at normal incidence, and the colour is that of its mirror reflection in daylight. They and ε are means over polarisations. The film is free-standing and has that mean ε, and the sunlight is AM1.5G. The sphere is far smaller than the wavelength, and a value for a range is a mean over photon energy.", "The lowest plasmon is taken as the first energy at which ε₁ rises through zero with an ε₂ under 2, or under 5 if that zero is sharp. The strongest peak of energy loss can lie far higher."], "values": {"unscreened_plasma_energy_of_free_electrons_eV": 3.65, "least_unscreened_plasma_energy_over_polarisations_eV": 3.03, "polarisation_of_plasmon_and_onset": "in the direction in which the crystal conducts best", "lowest_plasmon_eV": 7.21, "interband_onset_eV": null, "reflectance_percent": {"450 nm": 50, "550 nm": 51, "633 nm": 59, "650 nm": 60}, "permittivity_at_633_nm": {"ε1": -6.1, "ε2": 14}, "interband_ε2": {"0.5 eV": 73, "0.75 eV": 47, "1 eV": 38, "1.25 eV": 31, "1.5 eV": 25, "2 eV": 14, "3 eV": 13, "5 eV": 5.3}, "plasmonic_quality_−ε1/ε2_at_633_nm": 0.42, "colour_CIELAB": {"L*": 77, "a*": 4, "b*": 2, "C*": 5}, "sunlight_absorbed_by_an_opaque_piece_percent": 38, "daylight_through_a_10_nm_film_percent": 31, "width_of_hyperbolic_range_eV": 0.0, "absorption_of_a_small_sphere_in_water_um2_per_um3": {"400 to 700 nm": 19, "700 to 1350 nm": 5.0}, "mean_interband_ε2_from_800_to_2500_nm": 41}, "structure": {"cell": {"a": 5.531, "b": 9.591, "c": 10.866, "beta": 99.87}, "sites": [["Sc", "4i", 0.2494, 0, 0.7514], ["Sc", "8j", 0.2491, 0.1661, 0.2487], ["Hf", "2a", 0, 0, 0], ["Zr", "2d", 0, 0.5, 0.5], ["Zr", "4g", 0, 0.3334, 0], ["Zr", "4h", 0, 0.1668, 0.5]], "relaxed_in": "r²SCAN", "starting_structure": "a calculated one from the Alexandria database"}, "ground_state": {"method": "r²SCAN", "program": "dft", "energy_above_hull_meV_per_atom": 99, "magnetic_order": "none"}, "notes_on_the_results": {"notes": ["The free electrons' plasma energy is 3.65 eV (3.9 along a, 3.9 along b and 3.0 perpendicular to the ab plane). The plasmon is given for light polarised in the direction in which the crystal conducts best. With the transitions between bands, the lowest plasmon lies at 7.21 eV, where that polarisation's ε₁ rises through zero and ε₂, with the free electrons' part, is 2.0. With such a loss a zero counts only if its width is under a fifth of its energy, and this one's width is 0.83 eV.", "Up to 8 eV, the mean ε₂ of the transitions between bands has a local peak of 6.1 at 7.7 eV. For light polarised in the direction in which the crystal conducts best, the ε₂ of the transitions between bands is already over 1 at 0.3 eV, the lowest energy that is looked at, so no onset is given. A clear window, in which it stays under 1 just above the plasmon, is looked for only where the plasmon lies under 5 eV.", "At 633 nm, depending on the polarisation, the reflectance runs from 56 to 64%, a contrast of 9 points by the unrounded values.", "The absorption of a small sphere of it in water has no strong, clear peak between 0.5 and 5 eV, but rises to 101 μm² per μm³ by 5 eV. The sphere's plasmon needs ε₁ near −3.5 and a small ε₂.", "From 7.07 eV to 7.20 eV, ε₁ is negative for one polarisation and positive for another. But to count as hyperbolic it has to be larger in size than ε₂ in both, and no such range is 0.05 eV wide. Within that stretch it comes nearest at 7.15 eV, where ε is −0.24 + 2.0i along a and 0.30 + 2.2i perpendicular to the ab plane."]}, "run_times": {"this_property": ["r²SCAN single point with independent-particle optics (12 atoms, 256 k-points, 219 bands, k·p interpolation between the k-points): 2.4 min on 16 vCPUs (Intel Xeon)."]}}